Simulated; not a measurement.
{"formula": "Ca3Cr2H12", "space_group": "P-3m1", "property": "band gap", "method": {"name": "HSE06, without phonons or spin–orbit coupling", "program": "dft", "known_error": "In our tests on 44 magnetic insulators of 3d metals, HSE06 missed the measured gap, mostly an edge of absorption, by 0.7 eV on average, and was usually too wide."}, "notes": ["Whether the gap is direct is judged in the zone of the magnetic cell, which is twice as large as the crystal's primitive cell and folds its bands.", "HSE06 can open a false gap in a magnetic chalcogenide, pnictide or intermetallic compound of V, Cr, Fe, Co or Ni that is really a metal, or make a real gap far too wide: in one of our tests three times the measured one.", "Excitations within a partly filled d shell can absorb light far below this gap.", "The remaining notes are on the crystal's structure and ground state.", "r²SCAN can choose the wrong magnetic order, or give one to a crystal that really has none."], "structure": {"cell": {"a": 4.93, "c": 8.344}, "sites": [["Ca", "1a", 0, 0, 0], ["Ca", "2d", "1/3", "2/3", 0.3666], ["Cr", "2d", "1/3", "2/3", 0.7523], ["H", "6i", 0.1787, 0.8213, 0.6236], ["H", "6i", 0.5015, 0.4985, 0.8605]], "relaxed_in": "r²SCAN", "starting_structure": "a guess, made by putting other elements into a known structure and scaling its cell"}, "values": {"band_gap_eV": 4.04, "gap_type": "indirect, but nearly direct", "least_direct_gap_eV": 4.07}, "ground_state": {"method": "r²SCAN", "program": "dft", "energy_above_hull_meV_per_atom": 35, "band_gap_eV": 2.79, "magnetic_order": "antiferromagnetic"}, "run_times": {"this_property": ["HSE06 single point with band energies (34 atoms, 36 k-points, bands at 6 k-points, spin-polarised): 89 s on 16 vCPUs (Intel Xeon)."]}}